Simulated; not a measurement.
{"formula": "Ta2NbRu", "space_group": "P4/mmm", "property": "Mössbauer parameters", "of": {"nucleus": "99Ru"}, "method": {"name": "r²SCAN", "program": "dft", "known_error": "In our tests its isomer shifts missed 11 measured ones by 0.06 mm/s on average, of a range of 1.9."}, "notes": ["The parameters are for atoms at rest. Velocities are for the γ ray of 89.4 keV. The coupling is eQVzz, for the excited level's tabulated quadrupole moment Q of +231 mb (Stone, IAEA, INDC(NDS)-0833, 2021).", "The isomer shift is against Ru metal, from the density at the nucleus by a straight line that is fitted to the measured shifts of 11 sites. Four of those are complex ions, which we calculated in salts of our own choice. We haven't compared this nucleus's calculated couplings with measured ones.", "Spin–orbit coupling is left out, which can move the gradients at and beside Ta. In our tests it moved some heavy elements' by next to nothing, and Bi's in Bi₂Se₃ by over half."], "structure": {"cell": {"a": 4.556, "c": 3.207}, "sites": [["Ta", "2e", 0, 0.5, 0.5], ["Nb", "1a", 0, 0, 0], ["Ru", "1c", 0.5, 0.5, 0]], "relaxed_in": "r²SCAN", "starting_structure": "a calculated one from the Open Quantum Materials Database"}, "values": {"sites": {"Ru": {"isomer_shift_mm_per_s": 0.01, "quadrupole_coupling_mm_per_s": 0.73, "Vzz_1e21_V_per_m2": 9.39, "asymmetry": 0, "Vzz_axis": "along c"}}}, "ground_state": {"method": "r²SCAN", "program": "dft", "energy_above_hull_meV_per_atom": 0, "magnetic_order": "none"}, "notes_on_the_results": {"notes": ["By Löwdin's projections, Ru's d orbitals hold 7.27 electrons, and dxy + dx²−y² − (dxz + dyz)/2 − dz² is +0.05, with z along the axis of Vzz. These counts move charge from anions to cations, so they compare only between sites with like neighbours, and to about 0.03 electron. A positive imbalance makes Vzz more positive, but uneven p orbitals, which aren't counted, often outweigh it."]}, "run_times": {"this_property": ["r²SCAN single point with electric field gradients (4 atoms, 14,904 k-points): 15 s on 16 vCPUs (AMD EPYC).", "r²SCAN single point with electric field gradients (4 atoms, 5,746 k-points): 35 s on 4 vCPUs (Intel Xeon).", "r²SCAN single point (4 atoms, 3,146 k-points): 18 s on 4 vCPUs (AMD EPYC).", "Together these used 7.5 vCPU-minutes."]}}